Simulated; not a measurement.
{"material": "SnP₃ on Si(111)", "family": "metallic compounds on silicon and germanium", "design": {"semiconductor": "Si", "face": "(111)", "contact": "SnP3"}, "name": "SnP₃ on Si(111)", "semiconductor": "Si", "semiconductor_face": "(111)", "contact": "SnP3", "contact_structure": "relaxed from COD 1527463", "contact_space_group": "R-3m", "spin": "none, so any magnetic order is left out", "terminating_element": null, "segregated_element": null, "method": "Periodic cells of alternating semiconductor and contact, each with two interfaces and its own orientation of the contact, which takes the strain. The learned potential PET-MAD chose each cell's endings and arrangement. Our DFT code then relaxed all but the semiconductor's middle in r²SCAN (PAW, 480 eV). A barrier joins r²SCAN's Fermi level to the bulk's HSE06 band edges through the electrostatic potential in that middle, with spin–orbit coupling in the valence edge. It and the interface energy are means of the cell's two interfaces. The interface energy is against the bulk semiconductor and the strained contact, whose strain energy is the learned potential's, at the chemical potentials given, which are in the middle of any range that is left free, and against the pure element for any added atoms. That with no reservoir has each cell at the potentials that favour it least, of those that the two crystals allow. A relaxation has settled once its forces are under 0.12 eV/Å and the next step promises under 0.03 eV, or once they are under 0.35 eV/Å and two steps have gained under 0.03 eV.", "check_against_measurements": {"summary": "This method failed its comparison with measurements on such contacts. Against published barriers of 12 compound contacts on Si and Ge, half of them sputtered nitrides and most with one reading, it was 0.30 eV off (root mean square). The difference between two contacts was 0.36 eV off, which is worse than the 0.26 eV of predicting none, and had the right sign in only 7 of 18 pairs that differ by 0.2 eV or more. Three of the nitrides, including the worst miss, had an amorphous layer at the interface, which the calculation lacks, but it fails without them too. SiGe and interface energies are unchecked. So these values are this method's, and aren't known to be a real contact's.", "properties": {}}, "notes": ["every interface is clean and at 0 K; the search lets the outer 3 to 4 Å of each crystal mix, which for a reactive metal can take up most or all of the contact, as that may be only 11 Å thick", "the search is short and can miss the lowest arrangement, and the barriers have no image lowering or band bending", "the k-mesh is shifted to leave out the zone's centre, so states at a band's very edge aren't sampled; a negative barrier means that the Fermi level lies in the band, and its size is rough", "VASP supplied the band edges' small steps from the k-mesh to the true extrema, and the spin–orbit shift"], "caution": "Some of these results are doubtful; see the notes after them.", "electron_barrier_eV": 0.02, "hole_barrier_eV": 1.1, "hse06_band_gap_eV": 1.12, "interface_energy_J_per_m2": 0.4, "interface_energy_with_no_reservoir_J_per_m2": 0.43, "values_are": "means over the cells", "cells_without_a_result": 0, "barrier_standard_error_eV": 0.1, "barrier_standard_error_is": "from the 0.14 eV by which such a contact's cells usually scatter", "chemical_potentials_against_the_elements_eV": {"Si": 0.0, "Sn": -0.11, "P": -0.04}, "cells": [{"contact_face": "(0001)", "contact_strains_percent": [3.9, 3.9], "area_angstrom2": 51.3, "formula": "P22Si66Sn8", "electron_barrier_eV": 0.04, "hole_barrier_eV": 1.08, "interface_energy_J_per_m2": 0.39, "k_mesh": [4, 4, 1], "largest_force_eV_per_angstrom": 0.074, "relaxation_settled": true, "thickest_mixed_layer_angstrom": 0.0, "contact_atoms": 30, "contact_atoms_over_3.6_angstrom_from_the_semiconductors": 18, "structure_from_the_learned_potential": {"lattice_angstrom": [[7.693, 0.0, 0.0], [-3.846, 6.662, 0.0], [-2.046, 3.284, 38.91]], "species": ["Sn", "Sn", "P", "P", "Si", "P", "P", "P", "Si", "Si", "Si", "Si", "Si", "Si", "Si", "Si", "Si", "Si", "Si", "Si", "Si", "Si", "Si", "Si", "Si", "Si", "Si", "Si", "Si", "Si", "Si", "Si", "Si", "Si", "Si", "Si", "Si", "Si", "Si", "Si", "Si", "Si", "Si", "Si", "Si", "Si", "Si", "Si", "Si", "Si", "Si", "Si", "Si", "Si", "Si", "Si", "Si", "Si", "Si", "Si", "Si", "Si", "Si", "Si", "Si", "Si", "Si", "Si", "Si", "Si", "Si", "Si", "P", "P", "P", "Si", "P", "P", "Sn", "Sn", "Sn", "P", "P", "P", "P", "P", "P", "Sn", "Sn", "P", "P", "P", "P", "P", "P", "Sn"], "cartesian_positions_angstrom": [[3.866, 4.561, -15.187], [0.021, 4.418, -14.986], [5.726, 1.036, -14.448], [1.992, 1.038, -14.449], [0.012, 2.083, -13.682], [3.858, 2.096, -13.639], [1.923, 5.646, -13.628], [-1.892, 5.648, -13.631], [3.859, 2.189, -11.364], [0.011, 2.21, -11.363], [1.942, 5.572, -11.358], [-1.921, 5.573, -11.36], [1.938, 3.333, -10.632], [5.778, 3.334, -10.632], [0.01, 6.648, -10.581], [-3.835, 6.669, -10.572], [5.771, 3.336, -8.259], [1.935, 3.336, -8.259], [0.006, 6.66, -8.228], [3.852, 6.662, -8.223], [0.006, 4.436, -7.465], [1.93, 1.117, -7.46], [3.852, 4.44, -7.457], [5.774, 1.117, -7.46], [1.923, 1.11, -5.104], [0.0, 4.442, -5.104], [5.77, 1.11, -5.104], [3.846, 4.442, -5.104], [3.846, 2.221, -4.318], [1.923, 5.552, -4.318], [0.0, 2.221, -4.318], [-1.923, 5.552, -4.318], [3.846, 2.221, -1.963], [1.923, 5.552, -1.963], [0.0, 2.221, -1.963], [-1.923, 5.552, -1.963], [-1.923, 3.331, -1.178], [-3.846, 6.662, -1.178], [1.923, 3.331, -1.178], [0.0, 6.662, -1.178], [-1.923, 3.331, 1.178], [-3.846, 6.662, 1.178], [1.923, 3.331, 1.178], [0.0, 6.662, 1.178], [0.0, 4.442, 1.963], [1.923, 1.11, 1.963], [3.846, 4.442, 1.963], [5.77, 1.11, 1.963], [0.0, 4.442, 4.318], [1.923, 1.11, 4.318], [3.846, 4.442, 4.318], [5.77, 1.11, 4.318], [1.923, 5.552, 5.104], [3.846, 2.221, 5.104], [-1.923, 5.552, 5.104], [0.0, 2.221, 5.104], [-1.927, 5.55, 7.457], [1.912, 5.552, 7.459], [-0.01, 2.224, 7.459], [3.846, 2.217, 7.464], [3.842, 6.66, 8.223], [1.92, 3.328, 8.228], [-0.011, 6.658, 8.259], [-1.93, 3.336, 8.259], [7.676, 0.002, 10.571], [1.925, 3.323, 10.58], [-0.014, 6.661, 10.632], [5.758, 3.333, 10.632], [1.891, 1.112, 11.36], [3.822, 4.457, 11.361], [0.016, 4.425, 11.361], [5.77, 1.103, 11.364], [1.84, 1.175, 13.633], [3.747, 4.477, 13.635], [0.093, 4.377, 13.638], [5.875, 1.043, 13.684], [1.947, 5.466, 14.449], [0.082, 2.233, 14.451], [3.858, 2.208, 14.991], [-2.032, 5.614, 15.183], [1.793, 3.402, 17.022], [-0.296, 6.647, 17.225], [-2.057, 3.59, 17.227], [-3.771, 6.615, 17.209], [-0.348, 4.64, 18.275], [3.918, 4.621, 18.244], [1.8, 0.948, 18.25], [5.674, 1.166, 18.575], [-2.028, 5.604, 20.33], [-0.302, 2.186, 20.663], [1.815, 5.889, 20.634], [3.933, 2.185, 20.661], [7.426, 0.184, 21.679], [3.896, 0.184, 21.681], [5.66, 3.179, 21.697], [1.818, 3.422, 21.893]]}, "structure_relaxed_in_r2scan": {"lattice_angstrom": [[7.693, 0.0, 0.0], [-3.846, 6.662, 0.0], [-2.108, 3.353, 39.084]], "species": ["Sn", "Sn", "P", "P", "Si", "P", "P", "P", "Si", "Si", "Si", "Si", "Si", "Si", "Si", "Si", "Si", "Si", "Si", "Si", "Si", "Si", "Si", "Si", "Si", "Si", "Si", "Si", "Si", "Si", "Si", "Si", "Si", "Si", "Si", "Si", "Si", "Si", "Si", "Si", "Si", "Si", "Si", "Si", "Si", "Si", "Si", "Si", "Si", "Si", "Si", "Si", "Si", "Si", "Si", "Si", "Si", "Si", "Si", "Si", "Si", "Si", "Si", "Si", "Si", "Si", "Si", "Si", "Si", "Si", "Si", "Si", "P", "P", "P", "Si", "P", "P", "Sn", "Sn", "Sn", "P", "P", "P", "P", "P", "P", "Sn", "Sn", "P", "P", "P", "P", "P", "P", "Sn"], "cartesian_positions_angstrom": [[3.897, 4.516, -15.145], [0.038, 4.397, -14.983], [5.784, 1.008, -14.486], [1.988, 0.964, -14.487], [0.042, 2.056, -13.678], [3.891, 2.13, -13.662], [1.944, 5.631, -13.638], [-1.895, 5.604, -13.64], [3.876, 2.19, -11.38], [0.031, 2.2, -11.361], [1.953, 5.563, -11.365], [-1.914, 5.552, -11.367], [1.952, 3.328, -10.632], [5.79, 3.318, -10.627], [0.014, 6.646, -10.586], [-3.828, 6.661, -10.56], [5.777, 3.334, -8.259], [1.938, 3.336, -8.258], [0.006, 6.662, -8.232], [3.854, 6.653, -8.217], [0.008, 4.441, -7.465], [1.928, 1.116, -7.461], [3.854, 4.435, -7.456], [5.773, 1.115, -7.462], [1.923, 1.11, -5.104], [0.0, 4.442, -5.104], [5.77, 1.11, -5.104], [3.846, 4.442, -5.104], [3.846, 2.221, -4.318], [1.923, 5.552, -4.318], [0.0, 2.221, -4.318], [-1.923, 5.552, -4.318], [3.846, 2.221, -1.963], [1.923, 5.552, -1.963], [0.0, 2.221, -1.963], [-1.923, 5.552, -1.963], [-1.923, 3.331, -1.178], [-3.846, 6.662, -1.178], [1.923, 3.331, -1.178], [0.0, 6.662, -1.178], [-1.923, 3.331, 1.178], [-3.846, 6.662, 1.178], [1.923, 3.331, 1.178], [0.0, 6.662, 1.178], [0.0, 4.442, 1.963], [1.923, 1.11, 1.963], [3.846, 4.442, 1.963], [5.77, 1.11, 1.963], [0.0, 4.442, 4.318], [1.923, 1.11, 4.318], [3.846, 4.442, 4.318], [5.77, 1.11, 4.318], [1.923, 5.552, 5.104], [3.846, 2.221, 5.104], [-1.923, 5.552, 5.104], [0.0, 2.221, 5.104], [-1.924, 5.55, 7.453], [1.912, 5.556, 7.46], [-0.01, 2.226, 7.46], [3.848, 2.218, 7.467], [3.844, 6.662, 8.213], [1.918, 3.332, 8.229], [-0.016, 6.659, 8.265], [-1.931, 3.343, 8.266], [7.672, 0.008, 10.555], [1.919, 3.33, 10.58], [-0.015, 6.658, 10.635], [5.762, 3.339, 10.636], [1.884, 1.117, 11.364], [3.818, 4.467, 11.366], [0.013, 4.43, 11.399], [5.764, 1.108, 11.359], [1.792, 1.175, 13.628], [3.727, 4.519, 13.631], [0.144, 4.353, 13.672], [5.911, 1.024, 13.672], [1.936, 5.53, 14.448], [0.02, 2.213, 14.448], [3.84, 2.221, 14.913], [-1.984, 5.59, 15.084], [1.816, 3.386, 16.942], [-0.273, 6.64, 17.28], [-2.037, 3.582, 17.276], [-3.778, 6.617, 17.168], [-0.348, 4.642, 18.298], [3.909, 4.628, 18.206], [1.784, 0.955, 18.212], [5.675, 1.165, 18.614], [-2.028, 5.614, 20.336], [-0.314, 2.175, 20.739], [1.82, 5.901, 20.702], [3.941, 2.18, 20.7], [7.419, 0.181, 21.73], [3.876, 0.186, 21.676], [5.638, 3.208, 21.725], [1.801, 3.423, 21.983]]}}, {"contact_face": "(0001)", "contact_strains_percent": [3.9, 3.9], "area_angstrom2": 51.3, "formula": "P22Si64Sn10", "electron_barrier_eV": 0.0, "hole_barrier_eV": 1.12, "interface_energy_J_per_m2": 0.42, "k_mesh": [4, 4, 1], "largest_force_eV_per_angstrom": 0.056, "relaxation_settled": true, "thickest_mixed_layer_angstrom": 0.0, "contact_atoms": 32, "contact_atoms_over_3.6_angstrom_from_the_semiconductors": 24, "structure_from_the_learned_potential": {"lattice_angstrom": [[7.693, 0.0, 0.0], [-3.846, 6.662, 0.0], [3.607, -2.107, 39.33]], "species": ["Sn", "Sn", "P", "P", "Sn", "P", "P", "P", "Si", "Si", "Si", "Si", "Si", "Si", "Si", "Si", "Si", "Si", "Si", "Si", "Si", "Si", "Si", "Si", "Si", "Si", "Si", "Si", "Si", "Si", "Si", "Si", "Si", "Si", "Si", "Si", "Si", "Si", "Si", "Si", "Si", "Si", "Si", "Si", "Si", "Si", "Si", "Si", "Si", "Si", "Si", "Si", "Si", "Si", "Si", "Si", "Si", "Si", "Si", "Si", "Si", "Si", "Si", "Si", "Si", "Si", "Si", "Si", "Si", "Si", "Si", "Si", "P", "P", "P", "Sn", "P", "P", "Sn", "Sn", "Sn", "P", "P", "P", "P", "P", "P", "Sn", "Sn", "P", "P", "P", "P", "P", "P", "Sn"], "cartesian_positions_angstrom": [[-1.728, 3.445, -15.339], [0.166, 0.084, -15.208], [3.686, 0.126, -14.582], [1.947, 3.122, -14.582], [1.945, 5.559, -13.762], [-1.831, 5.661, -13.719], [0.134, 2.239, -13.722], [3.772, 2.178, -13.691], [-1.898, 5.576, -11.421], [0.035, 2.224, -11.423], [3.828, 2.206, -11.392], [1.934, 5.552, -11.225], [5.781, 3.334, -10.687], [-3.811, 6.679, -10.599], [1.93, 3.316, -10.569], [-0.004, 6.669, -10.568], [5.774, 3.332, -8.295], [-3.827, 6.671, -8.24], [1.928, 3.321, -8.22], [-0.004, 6.669, -8.219], [3.859, 4.442, -7.471], [5.779, 1.118, -7.47], [-0.004, 4.437, -7.466], [1.928, 1.11, -7.439], [1.923, 1.11, -5.104], [0.0, 4.442, -5.104], [5.77, 1.11, -5.104], [3.846, 4.442, -5.104], [3.846, 2.221, -4.318], [1.923, 5.552, -4.318], [0.0, 2.221, -4.318], [-1.923, 5.552, -4.318], [3.846, 2.221, -1.963], [1.923, 5.552, -1.963], [0.0, 2.221, -1.963], [-1.923, 5.552, -1.963], [-1.923, 3.331, -1.178], [-3.846, 6.662, -1.178], [1.923, 3.331, -1.178], [0.0, 6.662, -1.178], [-1.923, 3.331, 1.178], [-3.846, 6.662, 1.178], [1.923, 3.331, 1.178], [0.0, 6.662, 1.178], [0.0, 4.442, 1.963], [1.923, 1.11, 1.963], [3.846, 4.442, 1.963], [5.77, 1.11, 1.963], [0.0, 4.442, 4.318], [1.923, 1.11, 4.318], [3.846, 4.442, 4.318], [5.77, 1.11, 4.318], [1.923, 5.552, 5.104], [3.846, 2.221, 5.104], [-1.923, 5.552, 5.104], [0.0, 2.221, 5.104], [1.917, 5.548, 7.439], [-1.929, 5.539, 7.466], [3.845, 2.225, 7.47], [-0.01, 2.224, 7.47], [0.002, 6.653, 8.221], [3.831, 6.652, 8.22], [1.917, 3.344, 8.239], [5.764, 3.327, 8.295], [3.822, 6.648, 10.568], [-0.0, 6.65, 10.569], [1.913, 3.357, 10.597], [5.759, 3.33, 10.686], [1.91, 1.107, 11.226], [5.758, 1.075, 11.39], [3.824, 4.46, 11.421], [0.001, 4.461, 11.421], [5.76, 1.004, 13.689], [3.79, 4.549, 13.722], [0.04, 4.55, 13.722], [1.911, 1.117, 13.765], [0.182, 6.563, 14.577], [3.645, 6.561, 14.579], [1.916, 3.497, 15.219], [-1.928, 3.539, 15.34], [1.906, 5.834, 17.223], [-1.936, 5.572, 17.399], [3.985, 2.577, 17.448], [-0.167, 2.578, 17.457], [4.03, 4.587, 18.443], [-0.218, 4.587, 18.453], [5.753, 1.64, 18.503], [1.92, 1.342, 18.794], [-1.949, 3.572, 20.537], [1.926, 3.346, 20.875], [0.234, 0.379, 20.824], [3.652, 0.362, 20.886], [0.163, 2.383, 21.869], [3.64, 2.352, 21.928], [-1.917, 5.982, 21.878], [1.951, 5.809, 22.114]]}, "structure_relaxed_in_r2scan": {"lattice_angstrom": [[7.693, 0.0, 0.0], [-3.846, 6.662, 0.0], [3.61, -2.103, 39.531]], "species": ["Sn", "Sn", "P", "P", "Sn", "P", "P", "P", "Si", "Si", "Si", "Si", "Si", "Si", "Si", "Si", "Si", "Si", "Si", "Si", "Si", "Si", "Si", "Si", "Si", "Si", "Si", "Si", "Si", "Si", "Si", "Si", "Si", "Si", "Si", "Si", "Si", "Si", "Si", "Si", "Si", "Si", "Si", "Si", "Si", "Si", "Si", "Si", "Si", "Si", "Si", "Si", "Si", "Si", "Si", "Si", "Si", "Si", "Si", "Si", "Si", "Si", "Si", "Si", "Si", "Si", "Si", "Si", "Si", "Si", "Si", "Si", "P", "P", "P", "Sn", "P", "P", "Sn", "Sn", "Sn", "P", "P", "P", "P", "P", "P", "Sn", "Sn", "P", "P", "P", "P", "P", "P", "Sn"], "cartesian_positions_angstrom": [[-1.774, 3.427, -15.259], [0.182, 0.091, -15.219], [3.656, 0.084, -14.565], [1.97, 3.119, -14.593], [1.971, 5.557, -13.764], [-1.846, 5.609, -13.696], [0.154, 2.238, -13.723], [3.826, 2.164, -13.7], [-1.887, 5.547, -11.405], [0.048, 2.214, -11.418], [3.855, 2.204, -11.395], [1.961, 5.548, -11.22], [5.793, 3.318, -10.667], [-3.793, 6.674, -10.587], [1.944, 3.312, -10.571], [0.007, 6.665, -10.578], [5.781, 3.324, -8.285], [-3.82, 6.667, -8.235], [1.933, 3.313, -8.222], [-0.003, 6.667, -8.226], [3.86, 4.437, -7.471], [5.778, 1.111, -7.47], [0.001, 4.438, -7.469], [1.929, 1.109, -7.436], [1.923, 1.11, -5.104], [0.0, 4.442, -5.104], [5.77, 1.11, -5.104], [3.846, 4.442, -5.104], [3.846, 2.221, -4.318], [1.923, 5.552, -4.318], [0.0, 2.221, -4.318], [-1.923, 5.552, -4.318], [3.846, 2.221, -1.963], [1.923, 5.552, -1.963], [0.0, 2.221, -1.963], [-1.923, 5.552, -1.963], [-1.923, 3.331, -1.178], [-3.846, 6.662, -1.178], [1.923, 3.331, -1.178], [0.0, 6.662, -1.178], [-1.923, 3.331, 1.178], [-3.846, 6.662, 1.178], [1.923, 3.331, 1.178], [0.0, 6.662, 1.178], [0.0, 4.442, 1.963], [1.923, 1.11, 1.963], [3.846, 4.442, 1.963], [5.77, 1.11, 1.963], [0.0, 4.442, 4.318], [1.923, 1.11, 4.318], [3.846, 4.442, 4.318], [5.77, 1.11, 4.318], [1.923, 5.552, 5.104], [3.846, 2.221, 5.104], [-1.923, 5.552, 5.104], [0.0, 2.221, 5.104], [1.917, 5.553, 7.432], [-1.928, 5.547, 7.466], [3.841, 2.225, 7.467], [-0.013, 2.228, 7.468], [0.004, 6.658, 8.219], [3.824, 6.658, 8.212], [1.912, 3.352, 8.227], [5.755, 3.334, 8.277], [3.817, 6.665, 10.557], [-0.004, 6.663, 10.568], [1.902, 3.378, 10.575], [5.744, 3.339, 10.656], [1.897, 1.135, 11.201], [5.749, 1.104, 11.379], [3.813, 4.475, 11.401], [-0.026, 4.464, 11.39], [5.725, 1.055, 13.68], [3.776, 4.574, 13.7], [0.007, 4.532, 13.677], [1.9, 1.141, 13.741], [0.163, 6.532, 14.551], [3.634, 6.587, 14.57], [1.906, 3.515, 15.194], [-1.922, 3.499, 15.218], [1.844, 5.866, 17.233], [-1.953, 5.593, 17.419], [3.969, 2.58, 17.494], [-0.17, 2.565, 17.542], [4.018, 4.592, 18.443], [-0.234, 4.578, 18.482], [5.742, 1.643, 18.532], [1.952, 1.321, 18.864], [-1.975, 3.588, 20.594], [1.935, 3.322, 20.983], [0.254, 0.376, 20.927], [3.663, 0.356, 21.024], [0.16, 2.373, 21.92], [3.674, 2.348, 22.052], [-1.902, 5.967, 21.971], [2.011, 5.768, 22.232]]}}], "notes_on_the_results": {"notes": ["at electron barriers under 0.11 eV the Fermi level is inside r²SCAN's own conduction band, whose electrons may hold the barrier up"]}, "run_times": ["structure search with the learned potential PET-MAD, 2 runs (96 atoms): 572 to 610 s each on 16 vCPUs (AMD EPYC).", "r²SCAN relaxation in our DFT code, 2 runs (96 atoms): 61 to 85 s each on 16 vCPUs (AMD EPYC, Intel Xeon).", "r²SCAN single point in our DFT code (96 atoms): 88 s on 16 vCPUs (AMD EPYC).", "r²SCAN single point in our DFT code (96 atoms): 58 s on 16 vCPUs (Intel Xeon)."]}